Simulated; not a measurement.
{"compound": "Ba(thd)2(thf)4", "formula": "C38H70BaO8", "g_per_mol": 792.3, "ligands_with_charges_guessed_from_their_bond_lengths": {"thd": "CC(C)(C)C(=O)C=C([O-])C(C)(C)C, bound by 2 O", "thf": "C1CCOC1, bound by 1 O"}, "crystal": "The start is a measured structure (at 173 K, Witold Paw et al., 2000, doi:10.1021/ic990641z; COD 4320902). As it's used here, it's in C2/c and is made of molecules, with 2 C38H70BaO8 in a primitive cell.", "method": "Plane-wave PAW DFT in VASP 6.6.1, at 520 eV, without spin–orbit coupling. rev-vdW-DF2 relaxed the crystal, with its cell and in its starting symmetry unless a mode at Γ proved clearly unstable, and the free molecule. r²SCAN-D4, r²SCAN+rVV10 and, in all but the dearest crystals, PBE0-D4 are single points on those structures. The compound is taken to stay this crystal and to evaporate whole: melting, other crystal forms, the loss of a ligand and decomposition weren't calculated, so a value doesn't show that it can be sublimed. Each molecule is in a cube that keeps it over 9 Å from its images, with a dipole correction. The crystal's k-mesh is 2×2×1 for its energies, in a primitive cell of 9.5×13.5×18.0 Å, and repeats over at least 10.5 Å for its relaxation. PBE0's exact exchange is cut off at 7 Å in both phases. No larger or smaller molecule was tried in the vapour. Its vibrations weren't calculated, so it has no vapour pressure, and the crystal's stability is untested.", "known_errors": ["In a check against measurements, rev-vdW-DF2 met our marks for enthalpies and temperatures, but missed our mark for changes between like compounds. They're mostly halides, carbonyls, cyclopentadienyls and β-diketonates, with no amide or alkoxide. Some vibrations, single points and gases' shapes were redone after its first scores.", "On 69 measured crystals the enthalpy's mean error was 13% in rev-vdW-DF2, 13% in r²SCAN-D4, 19% in r²SCAN+rVV10 and 11% in PBE0-D4, with biases of +8%, +3%, +17% and +3%. Part of that is the measurements', as two of one compound differ by 13% on average, in the 39 that have several. In rev-vdW-DF2 the change between 92 like pairs was off by 14 kJ/mol (81% of its mean size), with the right sign in 40 of the 53 changes of 10 kJ/mol or more.", "On 29, the kelvins at which a measured pressure is reached were off by 8%, 12%, 8% and 12%, in that order of methods, and the pressures by a mean 1.0, 1.6, 1.0 and 1.7 powers of ten. For the 16 metal-organics, hypothetical packings included, log10 of the calculated pressure over the measured one averaged +1.2, +1.9, +0.1 and +2.4, and 9 M(acac)3's entropies of sublimation were 12 to 20% too high, which r²SCAN+rVV10's high enthalpies offset.", "Hypothetical packings were off by 24% in 25 enthalpies and 15% in 6 temperatures, in rev-vdW-DF2. The worst temperature, ZrBr4's, was off by -44%.", "A second DFT program, our DFT code, repeated 44 early crystals' static energies on the same structures. It differed by a mean 1.5% in r²SCAN+rVV10, but was always lower in rev-vdW-DF2: by 4 to 7% for compounds with carbon, and by up to 18% for halides.", "In small crystals, 680 eV (six tested) or finer grids (five) moved the static energies by 0.6% at most. Another 3 Å on the least vacuum and the mesh's least repeat (eleven) moved them by up to 0.3%, or 2% in SbI3. A larger cell for the vibrations moved six crystals' entropies by up to 1.6%, and their lowest optical modes by up to 7%, but in 39 whose first cell had forces of over 0.04 eV/Å it moved the entropy by up to 6%, and in 17 of those a low mode by 10 to 58%. ", "For a random 30 early molecules of over 35 atoms, a longer search of the gas's shapes, from another seed, gained at most 0.6 kJ/mol (0.3% of the static energy). "], "spin": {"net_unpaired_electrons": "0", "about": "No other spin of the crystal's own molecule was calculated."}, "sublimation": [{"change": "Ba(thd)2(thf)4, crystal → Ba(thd)2(thf)4, gas", "static_energy_kJ_per_mol": {"rev-vdW-DF2": 196.1, "r²SCAN-D4": 171.2, "r²SCAN+rVV10": 203.8, "PBE0-D4": 158.7, "range": "45.1 kJ/mol, 25% of their mean size"}, "enthalpy_at_298_K_kJ_per_mol_guessed_as_2RT_less": {"rev-vdW-DF2": 191.2, "r²SCAN-D4": 166.2, "r²SCAN+rVV10": 198.8, "PBE0-D4": 153.8, "range": "45.0 kJ/mol, 25% of their mean size"}}], "parts_of_the_first_static_energy_kJ_per_mol": {"parting_the_rigid_molecules_in_rev-vdW-DF2": 216.7, "their_relaxing_in_the_gas_in_rev-vdW-DF2": -20.5, "the_D4_term_of_r²SCAN-D4": 123.5, "the_D4_term_of_PBE0-D4": 186.7}, "in_rev-vdW-DF2": {"mean_bonds_Å": {"measured": {"Ba–O": 2.722}, "relaxed_crystal": {"Ba–O": 2.751}, "gas": {"Ba–O": 2.764}}, "crystal": {"density_g_per_cm3": 1.282, "short_contacts_between_molecules_Å": {"C···H": 2.79, "H···H": 2.29, "C···C": 3.58}, "space_group": "C2/c", "hall_symbol": "-C 2yc", "cell_Å_and_degrees": [25.19, 9.512, 19.691, 90.0, 119.505, 90.0], "fractional_sites": "Ba 0.0000 0.5043 0.7500; O 0.1178 0.5445 0.7941; O 0.0752 0.4609 0.9014; O 0.0017 0.7526 0.6727; O 0.0417 0.2502 0.7161; C 0.1777 0.5060 0.9314; C 0.1687 0.5467 0.8573; C 0.1322 0.4615 0.9491; C 0.2067 0.7253 0.7983; C 0.2823 0.6232 0.9270; C 0.2374 0.4719 0.8070; C 0.6186 0.9980 0.0652; C 0.7199 0.9101 0.0895; C 0.6282 0.7546 0.0228; C 0.0235 0.7341 0.6174; C 0.9445 0.8290 0.6341; C 0.0896 0.1806 0.7841; C 0.0662 0.2732 0.6642; C 0.9848 0.8317 0.5481; C 0.9525 0.9281 0.5791; C 0.1141 0.0718 0.7496; C 0.1096 0.1487 0.6776; C 0.2245 0.5924 0.8492; C 0.6512 0.9071 0.0322; H 0.2243 0.5074 0.9794; H 0.1665 0.7052 0.7409; H 0.2447 0.7606 0.7898; H 0.1951 0.8116 0.8262; H 0.2748 0.7069 0.9602; H 0.3190 0.6587 0.9158; H 0.2991 0.5291 0.9643; H 0.1968 0.4502 0.7503; H 0.2500 0.3748 0.8421; H 0.2754 0.4997 0.7966; H 0.6355 0.1073 0.0740; H 0.6272 0.9565 0.1220; H 0.5690 0.9990 0.0248; H 0.7383 0.0176 0.0973; H 0.7454 0.8417 0.0703; H 0.7288 0.8725 0.1472; H 0.6380 0.7103 0.0797; H 0.0787 0.2502 0.9823; H 0.1510 0.1879 0.9989; H 0.0185 0.6226 0.5995; H 0.0724 0.7614 0.6482; H 0.9062 0.7548 0.6017; H 0.9388 0.8802 0.6802; H 0.1250 0.2582 0.8208; H 0.0685 0.1377 0.8171; H 0.0912 0.3740 0.6797; H 0.0270 0.2806 0.6048; H 0.0127 0.8893 0.5286; H 0.9507 0.7700 0.4983; H 0.9816 0.0177 0.6122; H 0.9090 0.9694 0.5325; H 0.0850 0.9773 0.7316; H 0.1610 0.0393 0.7912; H 0.0923 0.0786 0.6265; H 0.1545 0.1876 0.6893"}, "gas": {"Ba(thd)2(thf)4": {"search": "The learned potential OrbMol-v2 relaxed 56 shaken starts, with any groups turned, and no other isomer tried. DFT relaxed the shape that it has in the crystal's start, and the potential's lowest. The second ended lower, by 13.0 kJ/mol.", "ligand_atoms_at_bonding_distance": "Ba has 8 O", "dipole_D": 0.38, "structure_Å": "Ba 0.044 0.069 -0.008; O -2.330 -0.207 -1.135; O -0.651 2.057 -1.751; O 1.519 0.130 2.243; O 1.449 -2.166 0.510; O -1.645 -1.148 1.908; O -0.964 2.086 1.672; O 0.561 -1.186 -2.557; O 2.497 1.294 -0.686; C -2.949 1.765 -2.320; C 2.686 -1.927 2.537; C -3.216 0.539 -1.659; C -1.688 2.407 -2.403; C 2.320 -0.607 2.899; C 2.245 -2.630 1.392; C -4.976 0.026 -0.001; C -5.723 0.891 -2.232; C -4.748 -1.408 -2.050; C -0.619 4.669 -2.767; C -2.812 4.220 -3.879; C -0.762 2.989 -4.622; C 3.775 1.246 3.687; C 1.782 0.547 5.049; C 3.828 -0.889 4.993; C 1.541 -4.985 0.909; C 3.611 -4.656 2.267; C 3.611 -4.025 -0.152; C -1.627 -0.691 3.294; C -1.646 -2.594 1.884; C -0.016 3.110 2.049; C -2.190 2.747 1.251; C -0.254 -0.737 -3.674; C 0.527 -2.631 -2.584; C 2.695 1.796 -2.030; C 3.674 0.507 -0.394; C -1.583 -1.954 4.161; C -1.004 -3.004 3.202; C -0.288 4.236 1.062; C -1.825 4.220 0.980; C -1.273 -1.863 -3.957; C -0.926 -2.948 -2.916; C 3.435 0.678 -2.794; C 3.921 -0.283 -1.679; C -4.675 0.033 -1.515; C -1.500 3.583 -3.403; C 2.937 0.044 4.166; C 2.761 -4.072 1.133; H -3.781 2.242 -2.827; H 3.371 -2.446 3.198; H -4.220 -0.566 0.538; H -5.973 -0.406 0.186; H -4.967 1.051 0.405; H -5.736 1.924 -1.851; H -6.725 0.463 -2.069; H -5.548 0.924 -3.320; H -4.582 -1.434 -3.139; H -5.743 -1.838 -1.850; H -3.987 -2.036 -1.565; H -1.141 5.168 -1.935; H -0.369 5.439 -3.516; H 0.314 4.238 -2.379; H -3.413 4.589 -3.032; H -3.427 3.518 -4.461; H -2.588 5.080 -4.532; H -0.567 3.776 -5.369; H 0.203 2.552 -4.318; H -1.364 2.200 -5.102; H 4.184 1.795 4.551; H 3.158 1.933 3.091; H 4.620 0.912 3.063; H 1.123 1.218 4.479; H 2.178 1.094 5.921; H 1.178 -0.296 5.425; H 4.702 -1.237 4.421; H 3.274 -1.771 5.351; H 4.205 -0.350 5.878; H 0.938 -5.069 1.828; H 1.872 -5.997 0.625; H 0.897 -4.589 0.110; H 3.054 -4.690 3.217; H 4.536 -4.081 2.427; H 3.903 -5.688 2.013; H 3.025 -3.631 -0.994; H 3.964 -5.037 -0.413; H 4.494 -3.379 -0.015; H -2.527 -0.078 3.468; H -0.734 -0.061 3.419; H -2.689 -2.960 1.805; H -1.080 -2.917 0.997; H 0.985 2.659 1.991; H -0.207 3.427 3.095; H -2.551 2.226 0.352; H -2.942 2.644 2.053; H -0.719 0.207 -3.370; H 0.407 -0.558 -4.544; H 0.872 -2.975 -1.600; H 1.213 -3.003 -3.373; H 1.699 2.045 -2.423; H 3.307 2.717 -1.975; H 3.452 -0.109 0.487; H 4.516 1.190 -0.164; H -0.973 -1.812 5.064; H -2.598 -2.246 4.478; H 0.091 -2.899 3.132; H -1.246 -4.037 3.493; H 0.114 5.205 1.391; H 0.152 3.979 0.085; H -2.199 4.556 0.003; H -2.258 4.876 1.752; H -1.153 -2.247 -4.981; H -2.305 -1.507 -3.844; H -1.065 -3.970 -3.299; H -1.546 -2.821 -2.014; H 4.272 1.091 -3.376; H 2.760 0.157 -3.487; H 4.975 -0.575 -1.793; H 3.308 -1.196 -1.668"}}}, "run_times": ["r²SCAN single point on a molecule, to choose its spin, in VASP (117 atoms): 124 s on 32 vCPUs (AMD EPYC).", "rev-vdW-DF2 relaxation of a crystal and its cell in VASP (234 atoms): 2,117 s on 32 vCPUs (AMD EPYC).", "single points on a crystal, up to r²SCAN+rVV10, in VASP (234 atoms): 1,200 s on 32 vCPUs (AMD EPYC).", "single points on a crystal, up to PBE0, in VASP (234 atoms): 7,156 s on 32 vCPUs (Intel Xeon).", "rev-vdW-DF2 single point on a molecule in its crystal's shape, in VASP (117 atoms): 254 s on 32 vCPUs (Intel Xeon).", "a search of a molecule's shapes, with the learned potential OrbMol-v2 (117 atoms): 827 s on 8 vCPUs (Intel Xeon).", "rev-vdW-DF2 relaxation of a molecule in VASP, 2 runs (117 atoms): 3,164 to 3,413 s each on 32 vCPUs (AMD EPYC).", "single points on a molecule, up to r²SCAN+rVV10, in VASP (117 atoms): 981 s on 32 vCPUs (AMD EPYC).", "single points on a molecule, up to PBE0, in VASP (117 atoms): 3,113 s on 32 vCPUs (AMD EPYC)."]}